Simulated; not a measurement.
{"material": "amorphous Ta₆₇Ti₁₃Ge₁₂Hf₈ oxide", "nominal_atomic_percent": {"Ge": 3.6, "Hf": 2.4, "O": 70.01, "Ta": 20.09, "Ti": 3.9}, "how_its_cells_were_made": "The learned potential PET-MAD-S 1.6 cooled 6 melts of about 100 atoms (starting temperature 4100 to 4500 K) at 91 to 99 K/ps, with its pressure corrected to DFT's, to 45% of their starting temperature, and then to 300 K in a few ps. VASP, in r²SCAN+rVV10 without spin, then relaxed each glass's atoms and volume at 0 K. Springs kept the hot anions from pairing. So fast a quench leaves more disorder than a real glass has, and the composition may really crystallise or unmix.", "cell": "Number 1 of 6. One cell's values scatter about the glass's.", "atoms_in_the_cell": {"Ge": 4, "Hf": 2, "O": 70, "Ta": 20, "Ti": 4}, "structure": {"method": "A learned potential's quench, last relaxed in r²SCAN+rVV10 by our DFT code.", "cubic_cell_side_angstrom": 10.972, "positions_angstrom": {"Ge": [[1.68, 8.92, 7.29], [7.78, 9.84, 1.35], [8.33, 3.57, 7.22], [3.48, 2.08, 5.52]], "Hf": [[0.14, 10.48, 10.58], [9.43, 6.32, 5.2]], "O": [[8.5, 10.15, 6.89], [5.4, 3.24, 9.47], [6.92, 10.42, 10.81], [10.97, 4.9, 5.8], [4.76, 0.6, 9.47], [2.66, 9.91, 8.36], [3.21, 6.24, 5.95], [2.56, 3.66, 9.5], [1.91, 8.31, 3.04], [8.18, 0.51, 2.26], [5.82, 1.6, 3.24], [8.91, 6.07, 3.31], [3.88, 0.33, 5.35], [6.88, 9.24, 2.85], [1.38, 1.0, 10.23], [3.78, 5.68, 8.52], [6.17, 6.56, 2.59], [6.66, 6.8, 7.77], [4.24, 7.92, 8.19], [9.96, 0.12, 8.98], [8.19, 4.88, 6.01], [2.05, 7.13, 10.31], [7.04, 2.7, 6.46], [9.45, 1.73, 5.08], [3.75, 4.42, 2.52], [5.29, 4.61, 7.06], [0.13, 9.56, 6.81], [5.28, 5.88, 10.7], [0.18, 8.76, 9.57], [8.1, 8.06, 0.93], [5.82, 6.01, 5.08], [9.95, 8.51, 2.63], [10.71, 3.19, 10.4], [9.28, 7.24, 7.02], [7.45, 1.08, 8.76], [9.96, 3.01, 7.32], [8.69, 5.28, 0.73], [10.05, 5.79, 9.51], [0.21, 6.58, 1.3], [2.67, 8.79, 5.87], [1.14, 9.27, 0.98], [8.0, 4.14, 8.82], [3.54, 6.78, 1.23], [9.05, 2.81, 2.37], [3.18, 2.08, 0.86], [7.11, 3.74, 3.65], [0.03, 0.36, 1.91], [0.2, 7.34, 4.97], [3.04, 2.02, 3.54], [2.03, 3.21, 5.42], [1.26, 3.74, 1.46], [0.59, 1.12, 6.42], [0.33, 2.6, 3.7], [3.69, 2.35, 7.28], [10.06, 10.48, 4.24], [4.4, 8.84, 10.5], [6.1, 3.95, 1.35], [6.36, 9.59, 8.27], [8.6, 8.47, 8.92], [5.77, 1.42, 0.91], [7.93, 7.84, 5.12], [1.61, 5.39, 3.78], [9.22, 10.2, 0.18], [1.56, 10.61, 4.12], [3.79, 10.5, 2.51], [7.86, 2.63, 0.05], [1.08, 7.24, 7.57], [4.46, 8.38, 3.84], [4.73, 3.17, 4.96], [5.72, 8.34, 6.01]], "Ta": [[8.28, 10.36, 9.28], [0.47, 9.59, 2.88], [6.23, 7.88, 4.0], [3.87, 6.97, 9.99], [2.06, 3.72, 3.13], [4.54, 9.79, 8.92], [7.13, 2.53, 2.11], [0.09, 2.73, 5.73], [6.25, 1.7, 10.04], [9.82, 1.29, 3.16], [10.35, 7.37, 8.63], [9.32, 6.85, 1.7], [1.66, 2.73, 10.78], [4.25, 1.26, 2.21], [9.1, 4.09, 10.35], [7.47, 8.3, 7.05], [4.84, 6.52, 6.86], [5.04, 5.49, 1.59], [3.23, 9.79, 4.37], [6.3, 4.09, 5.28]], "Ti": [[1.4, 6.13, 5.46], [4.1, 3.75, 8.33], [1.78, 7.48, 1.22], [10.04, 10.83, 6.11]]}}, "density": {"method": "The volume that VASP's r²SCAN+rVV10 gave after the learned potential's quench.", "known_error": "It was 4% from the measured density (root mean square) in 45 oxide glasses and dense films.", "g_per_cm3": 7.01}, "thermal_conductivity": {"method": "Calculated by the harmonic theory of Allen and Feldman, in r²SCAN+rVV10 without spin, by our plane-wave PAW DFT code. That relaxed the cell's atoms again at its volume, to 0.003 eV/Å, and found its force constants by perturbation theory, at 500 eV and Γ. They were interpolated to 4×4×4 wavevectors, with the long-ranged forces of the Born charges. A mode's diffusivity sums its couplings to the others by the heat flux, and we gave that sum's delta function a Gaussian's standard deviation of 1.1 meV, which is four spacings of the lower half of the modes. The modes have Bose–Einstein statistics, and the structure is frozen at every temperature. Anharmonicity, the long free paths of sound waves, any electrons' heat and a film's interfaces are left out.", "known_error": "It usually reads low, and it failed its check on films. For about 55 bulk oxide glasses at room temperature, it gave a median 0.8 of the measured value, and 0.65 to 1.1 for eight in ten. About a quarter of those were measured as diffusivities, which we multiplied by our own heat capacities. For 19 oxide and nitride films the median was 0.8 too, but that range was 0.5 to 1.6, and it predicted the changes between one laboratory's films no better than assuming none. In–Zn and In–Ga–Zn oxides read 0.45 to 0.75, and no oxide of Hf or Zr could be checked. Other temperatures are nearly unchecked, and the cold values can be much lower still, as Si₃N₄'s was at 100 K.", "at_300_k_w_per_m_k": 0.676, "along_x_y_and_z_at_300_k_w_per_m_k": [0.714, 0.619, 0.696], "by_temperature_w_per_m_k": {"100 K": 0.352, "150 K": 0.472, "200 K": 0.56, "250 K": 0.626, "300 K": 0.676, "400 K": 0.742, "500 K": 0.781, "600 K": 0.805}}, "dielectric_response": {"method": "Perturbation theory in r²SCAN+rVV10 by our DFT code, on a shifted 2×2×2 mesh, with the ions' part from the harmonic modes at Γ. One soft mode can dominate that part in a cell.", "known_error": "These weren't themselves checked against measurements. In 356 oxide cells both constants were a median 2% above those of a method in VASP, whose static constant erred by about 25% against measured oxides. That one was 1.6 to 1.8 times too high for five of nine films with much La or Zr, and only 0.4 to 0.6 of the four highest measured constants, those of Nb₂O₅, SrTa₂O₆, LaLuO₃ and a bismuth borate.", "electronic_dielectric_constant": 4.28, "static_dielectric_constant": 17.6, "mean_born_charges_e": {"Ge": 4.16, "Hf": 5.23, "O": -2.37, "Ta": 5.94, "Ti": 5.0}}, "run_times": ["r²SCAN+rVV10 relaxation, perturbation theory with a field and Allen–Feldman sums in our DFT code (100 atoms): 601 s on 16 vCPUs (AMD EPYC)."]}